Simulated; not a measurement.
{"formula": "Ba3V2O7", "space_group": "I4/mmm", "property": "a calculation that gave no result", "of": {"calculation": "the electrons' response", "settings": {"functional": "hse06"}}, "method": {"name": "the electrons' response in HSE06, for the crystal as relaxed in r²SCAN+U (U = 1 eV on V)", "program": "dft"}, "notes": ["The remaining notes are on the crystal's structure and ground state.", "r²SCAN+U can choose the wrong magnetic order, or give one to a crystal that really has none.", "A U can give moments to a compound with one d electron that really has none, as it does the metal SrVO₃, and VO₂, whose ions really pair."], "caution": "The crystal's structure or ground state is in some doubt; see the notes after the results.", "structure": {"cell": {"a": 4.03, "c": 20.74}, "sites": [["Ba", "2a", 0, 0, 0], ["Ba", "4e", 0, 0, 0.1796], ["V", "4e", 0, 0, 0.4054], ["O", "2b", 0, 0, 0.5], ["O", "4e", 0, 0, 0.3169], ["O", "8g", 0, 0.5, 0.0938]], "relaxed_in": "r²SCAN+U (U = 1 eV on V)", "starting_structure": "a calculated one from the Open Quantum Materials Database"}, "ground_state": {"method": "r²SCAN+U", "program": "dft", "energy_above_hull_meV_per_atom": 52, "magnetic_order": "antiferromagnetic"}, "notes_on_the_results": {"notes": ["The electrons did not reach self-consistency.", "The remaining notes are on the crystal's structure and ground state.", "The lowest calculated mixture of competing phases rests on the fitted energy of V, with which that metal's compounds are usually off by 0.1 eV for each of its atoms, and seldom by over 0.3. Alloys and other metal-rich compounds of V are left out in r²SCAN+U, and one of them might lower the mixture."]}, "run_times": {"this_calculation": ["HSE06 single point, with its SCF unconverged, 2 runs (24 atoms, 32 k-points, spin-polarised): 87 s to 2.6 min each on 16 vCPUs (AMD EPYC)."]}}